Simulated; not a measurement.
{"formula": "NbIrSn", "space_group": "F-43m", "property": "Seebeck coefficient against doping and temperature", "of": {"carriers": "holes"}, "method": {"name": "Boltzmann equation at a constant relaxation time, on r²SCAN's bands with spin–orbit coupling", "program": "The DFT code and BoltzTraP2 26.3.1", "known_error": "In our tests on 18 doped crystals with gaps under 1 eV in r²SCAN, it missed 76 measured coefficients by 24 μV/K in the median, and nine in ten by under 100."}, "notes": ["BoltzTraP2 interpolated the bands from 150 k-points that symmetry leaves distinct, and misses further points near the edges by about 1 meV.", "In an intermetallic compound of a transition metal, HSE06 can make the gap far too wide.", "Each mass is that of one parabolic band with as many holes and the same conductivity or Seebeck coefficient. Those are of the holes alone, and count the undoped crystal's own among them.", "While one sign of carrier conducts, the coefficient depends on how the relaxation time changes with energy, and not on its length. The second set of values has scattering in proportion to the density of states, which in doped crystals missed measurements by more, nearly always falling short, and sometimes had the wrong sign.", "Doping only moves the Fermi level in the static crystal's bands, which is crude at 10²¹ per cm³. Phonon drag and polarons are left out, and whether the crystal can be so doped or so heated isn't calculated.", "The remaining notes are on the crystal's structure and ground state.", "In an intermetallic compound, boride, carbide or silicide of a transition metal, the gap in r²SCAN can be too wide as well as too narrow."], "caution": "Some of these results are doubtful; see the notes after them.", "structure": {"cell": {"a": 6.202}, "sites": [["Nb", "4a", 0, 0, 0], ["Ir", "4c", 0.25, 0.25, 0.25], ["Sn", "4b", 0.5, 0.5, 0.5]], "relaxed_in": "r²SCAN", "starting_structure": "a calculated one from the Alexandria database"}, "values": {"net_doping_per_cm3": [1e+18, 1e+19, 1e+20, 1e+21], "seebeck_coefficient_microvolt_per_K": {"300 K": [636, 438, 249, 108], "600 K": [746, 559, 363, 188], "900 K": [-22, 559, 427, 239]}, "seebeck_coefficient_with_scattering_by_density_of_states_microvolt_per_K": {"300 K": [560, 364, 180, 51], "600 K": [568, 467, 274, 106], "900 K": [-460, 81, 328, 154]}, "conductivity_over_relaxation_time_1e18_per_ohm_m_s": {"300 K": [0.03, 0.3, 3.0, 31], "600 K": [0.03, 0.3, 3.0, 30], "900 K": [0.13, 0.3, 2.8, 27]}, "undoped_seebeck_coefficient_microvolt_per_K": {"600 K": -337, "900 K": -212}, "undoped_seebeck_coefficient_with_scattering_by_density_of_states_microvolt_per_K": {"600 K": -686, "900 K": -464}, "undoped_conductivity_over_relaxation_time_1e18_per_ohm_m_s": {"600 K": 0.0053, "900 K": 0.14}, "undoped_carriers_of_each_sign_per_cm3": {"600 K": 4.4e+16, "900 K": 1.3e+18}, "fermi_level_below_the_valence_band_top_eV": {"300 K": [-0.12, -0.06, 0.01, 0.12], "600 K": [-0.31, -0.19, -0.06, 0.08], "900 K": [-0.47, -0.34, -0.16, 0.03]}, "conductivity_mass_in_electron_masses": {"300 K": [0.93, 0.93, 0.93, 0.91], "600 K": [0.94, 0.94, 0.94, 0.95], "900 K": [1.0, 1.0, 1.0, 1.0]}, "seebeck_mass_in_electron_masses": {"300 K": [3.0, 3.0, 3.1, 3.9], "600 K": [3.8, 3.9, 3.9, 4.3], "900 K": [4.3, 4.3, 4.3, 4.4]}, "highest_power_factor_over_relaxation_time_1e10_W_per_m_K2_s": {"300 K": 36, "600 K": 100, "900 K": 150}, "doping_at_that_power_factor_per_cm3": {"300 K": 1e+21, "600 K": 1e+21, "900 K": 1e+21}, "seebeck_coefficient_at_that_power_factor_microvolt_per_K": {"300 K": 108, "600 K": 188, "900 K": 239}, "gap_of_these_bands_eV": 0.82}, "ground_state": {"method": "r²SCAN", "program": "dft", "energy_above_hull_meV_per_atom": 0, "magnetic_order": "none"}, "notes_on_the_results": {"notes": ["The undoped crystal's own electrons and holes change the coefficient by 10 μV/K or more up to 10¹⁸ per cm³ at 600 K and up to 10¹⁹ at 900 K, and the second set's often at heavier doping and lower temperature too. Those values, of which some even have their sign reversed, hang on the gap, and on giving electrons and holes the same relaxation time. HSE06 gives these bands a gap of 1.24 eV.", "The bands have a gap of 0.82 eV, against a gap of 0.87 eV without spin–orbit coupling.", "Within 0.3 eV of their top, the valence bands have maxima at L (4 valleys), at W (6 valleys, in one spin–orbit branch, 0.04 eV lower), at L (4 valleys, 0.11 eV lower), at W (6 valleys, in one spin–orbit branch, 0.12 eV lower) and further off at other points. Valleys with a barrier of under 15 meV between them count as one. Where the coupling parts the spins, a valley that is named for a point may lie beside it.", "The undoped values hang on the gap, and the coefficient above all on the assumption that electrons and holes have the same relaxation time. At 600 K they hold only for a perfect crystal, since a real one's defects can outnumber so few carriers. At 300 K the gap is too wide for the sums to give them.", "The highest power factor is sought among the dopings of 10¹⁷ to 10²¹ per cm³ that give the coefficient the carriers' own sign, and leave the Fermi level within 0.5 eV of the gap. At 300, 600 and 900 K it is still rising at one of those limits."]}, "run_times": {"this_property": ["r²SCAN+SOC single point with band energies, 3 runs (3 atoms, 7×7×7 k-mesh): from 14 s (bands at 35 k-points) to 27 s (bands at 115 k-points) on 4 vCPUs (Intel Xeon), summing to 56 s.", "BoltzTraP2, band interpolation and Boltzmann transport (3 atoms, 10 bands, 150 irreducible k-points): 11 s on 4 vCPUs (AMD EPYC).", "BoltzTraP2, band interpolation and search for valleys (3 atoms, 10 bands, 150 irreducible k-points): 6 s on 4 vCPUs (AMD EPYC).", "Together these used 4.9 vCPU-minutes."]}}